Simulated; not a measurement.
{"formula": "VFe2Ru", "space_group": "F-43m", "property": "magnetic ground state among collinear orders", "method": {"name": "r²SCAN", "program": "dft", "known_error": "On metals of V to Ni other than oxides and halides in our tests, it told rightly whether a magnet has a net moment or is an antiferromagnet in 82 of 96, made strong magnets' net moments 14% too large on average, and gave moments to 13 of 22 that have no magnetic order. Its competing phases and elements may have used any of our builds. Put on one zero, their energies agreed within 0.13 meV per atom in nine of ten, but about one magnetic run in fifty ended in another state."}, "notes": ["The moments are spins alone, and a site's is that within a sphere whose radius is about 0.4 of its atom's shortest bond.", "A label such as Fe1 counts that element's sites, in the structure's order.", "Moments that are too large can reverse the polarisation's sign, as they do in iron.", "r²SCAN puts the magnetic metals Cr, Fe and Co too low in energy beside many of their compounds, so one that has been made can seem unstable, most of all where that element is among its competing phases.", "In our tests r²SCAN made most magnetic metals' net moments too large, a few by over half. A weak moment can be several times too large, and even a large one may not be real."], "caution": "Some of these results are doubtful; see the notes after them.", "structure": {"cell": {"a": 5.872}, "sites": [["V", "4a", 0, 0, 0], ["Fe", "4b", 0.5, 0.5, 0.5], ["Fe", "4c", 0.25, 0.25, 0.25], ["Ru", "4d", 0.75, 0.75, 0.75]], "relaxed_in": "r²SCAN", "starting_structure": "a calculated one from the Open Quantum Materials Database"}, "values": {"magnetic_order": "ferrimagnetic", "kind_of_order_is_decided_in_this_method": true, "net_moment_μB_per_formula_unit": 4.88, "magnetisation_T": 1.12, "site_moments_μB": {"V": -0.96, "Fe1": 3.04, "Fe2": 2.44, "Ru": 0.78}, "spin_polarisation_at_fermi_level_percent": -34, "list_of_orders": [{"order": "parallel spins on Fe1 and Fe2 with V opposed", "energy_meV_per_magnetic_atom": 0}, {"order": "spins opposed in all of the Fe2–V pairs at 2.54 Å, 1/4 of the Fe1–Fe2 pairs at 2.54 Å and 3/4 of the Fe1–V pairs at 2.94 Å", "energy_meV_per_magnetic_atom": 105}, {"order": "spins opposed in 3/4 of the Fe2–V pairs at 2.54 Å, 1/4 of the Fe1–Fe2 pairs at 2.54 Å and 2/3 of the Fe1–V pairs at 2.94 Å (0.4 μB on V)", "energy_meV_per_magnetic_atom": 119}]}, "ground_state": {"method": "r²SCAN", "program": "dft", "energy_above_hull_meV_per_atom": 36}, "notes_on_the_results": {"notes": ["By their coarse meshes of k-points, the list's energies can be several meV off.", "The polarisation is averaged over about 0.1 eV, and is negative since it favours the minority spin.", "Spins are opposed in all of the Fe2–V pairs at 2.54 Å and in all of the Fe1–V pairs at 2.94 Å.", "This is the lowest state found from 11 collinear starts. The list's distances and energies, per V or Fe atom, are from rougher runs with fewer k-points, on the structure relaxed from parallel spins. With the two compared states relaxed and with the full k-points, the best other state of short period whose large spins aren't parallel (spins opposed in 3/4 of the Fe2–V pairs at 2.54 Å, 1/4 of Fe1–Fe2 at 2.54 Å and half of Fe1–V at 2.94 Å) lies 117 meV per V or Fe atom higher. An order that turns over less often, as with two layers up and two down, or unevenly, as with one spin in four, lies closer to parallel spins, at +105 meV per V or Fe atom in the rougher runs, but isn't counted as the best other state. The list leaves out further states, from +127 up.", "The ground state leaves out spin–orbit coupling, which is strong on Ru, and can change or remove the moments, and with them the order and any gap."]}}